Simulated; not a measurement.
{"formula": "RbZn(HSeO3)2Cl", "space_group": "P2/c", "property": "electric field gradients and quadrupole couplings", "method": {"name": "r²SCAN", "program": "dft", "known_error": "In our tests on 74 crystals, 83 quadrupole couplings of various elements lay typically 10% from the measured ones, and within 25% four times in five, though small ones can be far off."}, "notes": ["The gradients are for atoms at rest. Vzz is the tensor's principal value of largest size. A coupling is the size of eQVzz/h, for the isotope's tabulated quadrupole moment Q (Stone, IAEA, INDC(NDS)-0833, 2021). A site's number counts its element's sites in the structure's order.", "Our tests had no ²H. Where water or a CH₃, NH₃ or NH₄ group turns, a measured coupling is an average, and can be far smaller.", "The remaining notes are on the crystal's structure and ground state.", "The gap in r²SCAN is typically 20 to 30% too narrow, by our tests."], "caution": "Some of these results are doubtful; see the notes after them.", "structure": {"cell": {"a": 6.426, "b": 6.157, "c": 10.733, "beta": 103.28}, "sites": [["Rb", "2e", 0, 0.1628, 0.25], ["Zn", "2f", 0.5, 0.5605, 0.25], ["H", "4g", 0.0687, 0.341, 0.589], ["Se", "4g", 0.2954, 0.311, 0.9886], ["Cl", "2f", 0.5, 0.9338, 0.25], ["O", "4g", 0.0326, 0.2155, 0.926], ["O", "4g", 0.2463, 0.4523, 0.1157], ["O", "4g", 0.3135, 0.491, 0.3835]], "relaxed_in": "r²SCAN", "starting_structure": "a measured one from the Crystallography Open Database"}, "values": {"sites": {"Rb": {"Vzz_1e21_V_per_m2": -3.11, "asymmetry": 0.83, "isotope": "87Rb", "quadrupole_coupling_size_MHz": 10.0, "highest_NQR_line_MHz": 5.55}, "Zn": {"Vzz_1e21_V_per_m2": 2.8, "asymmetry": 0.84, "isotope": "67Zn", "quadrupole_coupling_size_MHz": 8.25, "highest_NQR_line_MHz": 2.24}, "H": {"Vzz_1e21_V_per_m2": 2.84, "asymmetry": 0.14, "isotope": "2H", "quadrupole_coupling_size_MHz": 0.196, "highest_NQR_line_MHz": 0.154}, "Se": {"Vzz_1e21_V_per_m2": -39.0, "asymmetry": 0.33}, "Cl": {"Vzz_1e21_V_per_m2": 9.26, "asymmetry": 0.18, "Vzz_axis": "along b (towards a neighbouring Zn)", "isotope": "35Cl", "quadrupole_coupling_size_MHz": 18.3, "highest_NQR_line_MHz": 9.2}, "O1": {"Vzz_1e21_V_per_m2": 13.3, "asymmetry": 0.97, "isotope": "17O", "quadrupole_coupling_size_MHz": 8.22, "highest_NQR_line_MHz": 2.19}, "O2": {"Vzz_1e21_V_per_m2": 14.1, "asymmetry": 0.31, "isotope": "17O", "quadrupole_coupling_size_MHz": 8.74, "highest_NQR_line_MHz": 2.58}, "O3": {"Vzz_1e21_V_per_m2": 14.1, "asymmetry": 0.15, "isotope": "17O", "quadrupole_coupling_size_MHz": 8.7, "highest_NQR_line_MHz": 2.6}}}, "ground_state": {"method": "r²SCAN", "program": "dft", "energy_above_hull_meV_per_atom": 0, "magnetic_order": "none"}, "notes_on_the_results": {"notes": ["By Löwdin's projections, Cl's p orbital along the axis of Vzz holds 1.83 electrons, and the two across it 1.95 each on average. These counts move charge from anions to cations, so they compare only between sites with like neighbours, and to about 0.03 electron. In our tests an imbalance of under 0.2 electron followed the gradient poorly.", "Where the asymmetry is near 1, Vzz's sign and axis say little."]}, "run_times": {"this_property": ["r²SCAN single point with electric field gradients (26 atoms, 90 k-points): 10 s on 16 vCPUs (AMD EPYC).", "r²SCAN single point (26 atoms, 90 k-points): 17 s on 16 vCPUs (AMD EPYC).", "Together these used 7.2 vCPU-minutes."]}}